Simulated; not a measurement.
{"formula": "Gd3InO6", "space_group": "Cmc2_1", "property": "magnetic ordering temperature, exchange couplings and magnons", "method": {"name": "r²SCAN fit to collinear orders' energies, with a classical Monte Carlo", "program": "The DFT code and UppASD 6.0.2", "known_error": "Our tests had too few crystals with such spins to give its error."}, "notes": ["These values belong to the calculated collinear order, which may well not be the real one, and another order would have others.", "The couplings are from the energies of collinear orders, with the relaxed crystal held. 22 runs were made, in cells of up to 40 atoms. The k-meshes have 16 to 36 points.", "The model leaves out anisotropy, which can hold a collinear order against a small gain.", "The Curie–Weiss temperature is much rougher than an ordering temperature, and can have the wrong sign where couplings compete.", "A coupling's neighbours are the number of such pairs that an atom of its first site has, on average.", "With the same couplings, quantum spins S would have mean-field and Curie–Weiss temperatures (S + 1)/S times as large as these classical ones.", "The model leaves out the spins' dipolar energy, which matters where they order at a few kelvin.", "An element's sites are numbered as they come in the structure.", "The remaining notes are on the crystal's structure and ground state.", "The gap in r²SCAN is typically 20 to 30% too narrow, by our tests.", "r²SCAN can choose the wrong magnetic order, or give one to a crystal that really has none."], "caution": "Some of these results are doubtful; see the notes after them.", "values": {"neel_temperature_K": null, "mean_field_temperature_K": null, "curie_weiss_temperature_K": -18, "model_keeps_the_order": false, "magnon_bandwidth_meV": null, "mean_spins_with_what_they_induce_μB": {"Gd1": 7.0, "Gd2": 7.0}, "chief_couplings": [{"pair": "Gd2–Gd2", "distance_Å": 3.54, "neighbours": 1, "spins": "parallel", "J_meV": -0.57}, {"pair": "Gd2–Gd2", "distance_Å": 3.7, "neighbours": 2, "spins": "opposed", "J_meV": -0.52}, {"pair": "Gd2–Gd2", "distance_Å": 4.42, "neighbours": 2, "spins": "opposed", "J_meV": 0.05}, {"pair": "Gd2–Gd2", "distance_Å": 5.12, "neighbours": 2, "spins": "opposed", "J_meV": -0.09}, {"pair": "Gd2–Gd2", "distance_Å": 6.24, "neighbours": 2, "spins": "opposed", "J_meV": 0.02}, {"pair": "Gd1–Gd2", "distance_Å": 3.63, "neighbours": 2, "spins": "opposed", "J_meV": -1.0}, {"pair": "Gd1–Gd2", "distance_Å": 3.73, "neighbours": 2, "spins": "parallel", "J_meV": -0.68}, {"pair": "Gd1–Gd2", "distance_Å": 3.76, "neighbours": 2, "spins": "opposed", "J_meV": -0.52}, {"pair": "Gd1–Gd2", "distance_Å": 4.15, "neighbours": 2, "spins": "parallel", "J_meV": -0.13}, {"pair": "Gd1–Gd1", "distance_Å": 3.63, "neighbours": 2, "spins": "opposed", "J_meV": -0.76}, {"pair": "Gd1–Gd1", "distance_Å": 6.3, "neighbours": 4, "spins": "opposed", "J_meV": 0.01}]}, "structure": {"cell": {"a": 9.037, "b": 11.318, "c": 5.633}, "sites": [["Gd", "4a", 0, 0.1014, 0], ["Gd", "8b", 0.1957, 0.3939, 0.0521], ["In", "4a", 0, 0.3166, 0.5689], ["O", "4a", 0, 0.2807, 0.2169], ["O", "4a", 0, 0.4734, 0.7641], ["O", "8b", 0.1604, 0.0176, 0.2757], ["O", "8b", 0.1635, 0.2347, 0.7705]], "relaxed_in": "r²SCAN", "starting_structure": "a calculated one from the Alexandria database"}, "ground_state": {"method": "r²SCAN", "program": "dft", "energy_above_hull_meV_per_atom": 45, "magnetic_order": "antiferromagnetic", "kind_of_order_is_decided_in_this_method": false}, "notes_on_the_results": {"notes": ["They are fitted to E = −Σ J e·e over pairs of unit vectors, so a positive J favours parallel spins. There are 16 couplings, out to 6.3 Å, which take in those of longer bonds. Of the couplings, 5 are too small to tell from none, and taken as none. The fit misses the energies by 0.01 meV per spin, where those energies span 3.3 meV per spin.", "All of one atom's couplings add up to: Gd1 +2.87, Gd2 +1.22 meV. In such a sum each counts as positive where it favours this order. In the model, parallel spins lie 3.2 meV per spin above this order, with the structure held.", "Cooled in UppASD, the model ends in a spiral or canted state, 0.13 meV per spin below this order. That gain is 13.1% of the cooled state's energy. In that state the Gd2–Gd2 pairs at 3.54 Å that are parallel in this order have a mean cosine of −0.72, and the Gd1–Gd2 pairs at 3.73 Å that are parallel in this order have a mean cosine of −0.06.", "In a classical Monte Carlo (UppASD) the cooled state orders at 1.8 K, against 8.3 K in mean field. Since that state isn't the collinear order that was calculated, neither of its temperatures is given as a value.", "The remaining notes are on the crystal's structure and ground state.", "Another structure of this formula, one from the Materials Project in space group R-3, lies 37 meV per atom below the crystal.", "The magnetic order is undecided, since the lowest states are too close to rank with confidence.", "The gap depends on the order: in r²SCAN and on the same k-points, another state, with a net moment of 7.0 μB per formula unit, has a gap that is 0.07 eV wider."]}, "run_times": {"this_property": ["r²SCAN single point, 6 runs (20 atoms, 36 k-points, spin-polarised): 32 to 44 s each on 4 vCPUs (AMD EPYC), summing to 3.9 min.", "r²SCAN single point, 16 runs (spin-polarised): from 15 s (20 atoms, 36 k-points) to 36 s (40 atoms, 18 k-points) on 16 vCPUs (AMD EPYC), summing to 6.2 min.", "UppASD, classical Heisenberg Monte Carlo temperature scan with the model's ground state (6 spins and 40 couplings per cell, supercells of some thousands of spins): 38 s on 16 vCPUs (AMD EPYC).", "Together these used 2.1 vCPU-hours."]}}